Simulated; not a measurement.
{"formula": "SmAuBi2", "space_group": "P4/nmm", "property": "relaxed structure and formation energy", "method": {"name": "r²SCAN+rVV10", "program": "our DFT code", "known_error": "On compounds with a large volume per atom in our tests, it missed measured formation enthalpies by 0.06 eV per atom and volumes by 1.7% on average. Its competing phases and elements may have used one too. Put on one zero, their energies agreed within 0.13 meV per atom in nine of ten, but about one magnetic run in fifty ended in another state."}, "notes": ["A learned potential took the relaxation's first steps, and DFT finished it. No distortion of lower symmetry was looked for, except any that an order of spins or orbitals brings, so the crystal may be unstable against one.", "The values with spin–orbit coupling rest on a further run, with no atom moved. All the others leave it out. In our tests on four compounds of Pb, formation energies lay 0.12 eV per atom below measured enthalpies on average without the coupling, and 0.03 below with it. The coupling's change in the states at the Fermi level is from a coarse mesh of k-points, which in our tests left it up to 0.06 per eV per atom off.", "The hull is built from a list of measured and predicted phases of these elements, in the same method. Most of those were relaxed by a learned potential and then loosely by DFT, which in a few left the potential's cell as it was.", "The states at the Fermi level are averaged over about 0.1 eV.", "A label such as Bi1 counts that element's sites, in the structure's order.", "Our list of phases has no other structure of this formula, so none was compared.", "The relaxed crystal is itself among the listed phases, one from the Materials Project.", "Sm is calculated as trivalent, with its 4f electrons held in the core, so their moment and levels are left out. Its PAW file is pslibrary's, regenerated with an added f projector that was set by agreement with VASP.", "Holding 4f in the core leaves false steps in formation energy from one lanthanide to the next. The energy above the hull mostly cancels these steps. A frozen 4f shell overstates the lanthanides' contraction. In our r²SCAN tests against measured cells, insulators' volumes were typically 2% too large with Pr or Nd and 1 to 2% too small with Dy to Tm, against 0.5% too large with Y, La or Lu.", "Its values with spin–orbit coupling are our DFT code's without it, plus the changes that VASP finds in r²SCAN, since our DFT code can't add it with our PAW files that hold 4f electrons in the core."], "structure": {"origin_choice": 2, "cell": {"a": 4.596, "c": 9.901}, "sites": [["Sm", "2c", 0.25, 0.25, 0.2354], ["Au", "2a", 0.75, 0.25, 0], ["Bi", "2b", 0.75, 0.25, 0.5], ["Bi", "2c", 0.25, 0.25, 0.8102]], "relaxed_in": "r²SCAN+rVV10", "before_relaxation": {"source": "a calculated one from the Materials Project", "space_group": "P4/nmm", "origin_choice": 2, "cell": {"a": 4.676, "c": 9.994}, "sites": [["Sm", "2c", 0.25, 0.25, 0.2329], ["Au", "2a", 0.75, 0.25, 0], ["Bi", "2b", 0.75, 0.25, 0.5], ["Bi", "2c", 0.25, 0.25, 0.8065]]}}, "values": {"formation_energy_eV_per_atom": -0.643, "energy_above_hull_meV_per_atom": 54, "band_gap_eV": 0.0, "states_at_fermi_level_per_eV_per_atom": 0.32, "unenhanced_sommerfeld_coefficient_mJ_per_K2_per_mol_of_atoms": 0.76, "density_g_per_cm3": 12.15, "volume_Å3_per_atom": 26.15, "magnetic_order_without_4f_moments": "none", "formation_energy_with_spin_orbit_eV_per_atom": -0.621, "band_gap_with_spin_orbit_eV": 0.0, "states_at_fermi_level_with_spin_orbit_per_eV_per_atom": 0.33, "dimensions_of_bonding": 3, "is_polar": false, "nearest_neighbours_Å": {"Au–Bi": 2.97, "Bi–Bi": 3.25, "Sm–Au": 3.27}, "neighbours": {"Sm": "4 Au at 3.27 Å and 8 Bi (4 at 3.28 and 4 at 3.48 Å) [cuboctahedron]", "Au": "4 Bi at 2.97 Å, 4 Au at 3.25 Å and 4 Sm at 3.27 Å", "Bi1": "4 Bi at 3.25 Å and 4 Sm at 3.48 Å", "Bi2": "4 Au at 2.97 Å and 4 Sm at 3.28 Å"}, "lowest_mixture_of_other_formulas": [{"formula": "Sm3Au3Bi4", "space_group": "I-43d", "share_of_atoms": 0.833, "formation_energy_eV_per_atom": -0.837, "structure_is_from": "the Materials Project"}, {"formula": "Bi", "share_of_atoms": 0.167}], "energy_above_that_mixture_meV_per_atom": 54}, "notes_on_the_results": {"notes": ["The formation energy is relative to rhombohedral Sm, fcc Au and rhombohedral Bi.", "No lower state came from starting with parallel spins."]}, "run_times": {"relaxation_and_ground_state": ["Our DFT code, r²SCAN+rVV10 single point, 5 runs (8 atoms): from 9 s (192 k-points, light settings) to 15 s (192 k-points, spin-polarised, light settings) on 4 vCPUs (AMD EPYC), summing to 64 s.", "Our DFT code, r²SCAN+rVV10 relaxation, 2 runs (8 atoms): 10 s (432 k-points, 5 steps) and 12 s (192 k-points, 6 steps) on 16 vCPUs (AMD EPYC).", "Our DFT code, r²SCAN+rVV10 single point with band energies (8 atoms, 216 k-points, bands at 121 k-points): 10 s on 16 vCPUs (AMD EPYC)."]}}